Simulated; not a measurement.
{"formula": "ScRuIrIn", "space_group": "Pmmm", "property": "electric field gradients and quadrupole couplings", "method": {"name": "r²SCAN", "program": "dft", "known_error": "These runs use's own PAW data, which differ from the ground state's."}, "notes": ["The gradients are for atoms at rest. Vzz is the tensor's principal value of largest size. A coupling is the size of eQVzz/h, for the isotope's tabulated quadrupole moment Q (Stone, IAEA, INDC(NDS)-0833, 2021).", "Spin–orbit coupling is left out, which can move the gradients at and beside Ir and In. In our tests it moved some heavy elements' by next to nothing, and Bi's in Bi₂Se₃ by over half."], "caution": "Some of these results are doubtful; see the notes after them.", "values": {"sites": {"Sc": {"Vzz_1e21_V_per_m2": 0.43, "asymmetry": 0.46, "isotope": "45Sc", "quadrupole_coupling_size_MHz": 2.29, "highest_NQR_line_MHz": 0.48}, "Ru": {"Vzz_1e21_V_per_m2": 3.45, "asymmetry": 0.47, "isotope": "101Ru", "quadrupole_coupling_size_MHz": 38.4, "highest_NQR_line_MHz": 11.1}, "Ir": {"Vzz_1e21_V_per_m2": -13.9, "asymmetry": 0.94, "Vzz_axis": "along c", "isotope": "191Ir", "quadrupole_coupling_size_MHz": 275, "highest_NQR_line_MHz": 156}, "In": {"Vzz_1e21_V_per_m2": 5.38, "asymmetry": 0.77, "isotope": "115In", "quadrupole_coupling_size_MHz": 100, "highest_NQR_line_MHz": 15.9}}}, "structure": {"cell": {"a": 3.281, "b": 4.475, "c": 4.469}, "sites": [["Sc", "1a", 0, 0, 0], ["Ru", "1d", 0.5, 0, 0.5], ["Ir", "1f", 0.5, 0.5, 0], ["In", "1g", 0, 0.5, 0.5]], "relaxed_in": "r²SCAN", "starting_structure": "a calculated one from the Alexandria database"}, "ground_state": {"method": "r²SCAN", "program": "dft", "energy_above_hull_meV_per_atom": 77, "magnetic_order": "none"}, "notes_on_the_results": {"notes": ["By Löwdin's projections in the DFT code, Ir's d orbitals hold 8.19 electrons, and dxy + dx²−y² − (dxz + dyz)/2 − dz² is −0.02, with z along the axis of Vzz. These counts move charge from anions to cations, so they compare only between sites with like neighbours, and to about 0.03 electron. A positive imbalance makes Vzz more positive, but uneven p orbitals, which aren't counted, often outweigh it.", "The gradient at Ir is less sure than the known error says.", "At Sc, Ru and In, a coarser mesh of k-points may change the gradient by up to a quarter, or by 0.04 × 10²¹ V/m² where it is small.", "Where the asymmetry is near 1, Vzz's sign and axis say little."]}, "run_times": {"this_property": ["r²SCAN single point with electric field gradients (4 atoms, 14,904 k-points): 2.3 min on 4 vCPUs (Intel Xeon).", "r²SCAN single point with electric field gradients on a coarser k-mesh as a check (4 atoms, 5,746 k-points): 32 s on 4 vCPUs (Intel Xeon).", "r²SCAN single point (4 atoms, 3,146 k-points): 55 s on 4 vCPUs (Intel Xeon).", "Together these used 15 vCPU-minutes."]}}